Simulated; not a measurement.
{"formula": "Li3GaSiO5", "space_group": "Pna2_1", "property": "band gap under pressure", "method": {"name": "r²SCAN, from cells of slightly less and more volume with the shape and atoms relaxed, at 0 K", "program": "dft", "known_error": "In our tests of r²SCAN on nine mostly stiff crystals without moments, the gap's dE/d ln V was on average 1.0 eV from the measured one and its dE/dP 7 meV per GPa, though a soft crystal's error per GPa can be many times that."}, "notes": ["The remaining notes are on the crystal's structure and ground state.", "The gap in r²SCAN is typically 20 to 30% too narrow, by our tests."], "structure": {"cell": {"a": 5.376, "b": 15.544, "c": 4.846}, "sites": [["Li", "4a", 0.1647, 0.0053, 0], ["Li", "4a", 0.167, 0.593, 0.0032], ["Li", "4a", 0.1776, 0.1952, 0.0035], ["Ga", "4a", 0.1684, 0.8009, 0.0049], ["Si", "4a", 0.1665, 0.4024, 0.9997], ["O", "4a", 0.119, 0.6015, 0.4017], ["O", "4a", 0.1597, 0.2034, 0.4076], ["O", "4a", 0.1821, 0.3949, 0.3427], ["O", "4a", 0.1838, 0.9859, 0.3994], ["O", "4a", 0.1867, 0.8132, 0.3876]], "relaxed_in": "r²SCAN", "starting_structure": "a calculated one from the Materials Project"}, "values": {"gap_slope_with_pressure_meV_per_GPa": 45.7, "gap_slope_with_log_volume_eV": -4.06, "least_direct_gap_slope_with_log_volume_eV": -4.19, "hydrostatic_bulk_modulus_GPa": 88.9}, "ground_state": {"method": "r²SCAN", "program": "dft", "energy_above_hull_meV_per_atom": 0, "band_gap_eV": 4.55, "magnetic_order": "none"}, "notes_on_the_results": {"notes": ["With 2% less and more volume (steps of 0.02 in ln V), and the shape and atoms relaxed, the pressure changes by +1.86 and −1.70 GPa, which is a bulk modulus of 88.9 GPa. Each 1% of volume changes a by 0.30%, b by 0.39% and c by 0.31%.", "The r²SCAN gap changes by +83 meV when squeezed and by −79 meV when stretched, so dE/d ln V is −4.06 eV and dE/dP is 45.7 meV per GPa.", "The least direct gap changes by +85 meV when squeezed and by −82 meV when stretched, so its dE/d ln V is −4.19 eV and its dE/dP is 47.2 meV per GPa."]}, "run_times": {"this_property": ["r²SCAN relaxation in a fixed cell, 6 runs (40 atoms, 100 k-points): from 24 s (2 steps) to 53 s (5 steps) on 16 vCPUs (AMD EPYC), summing to 3.6 min.", "r²SCAN single point with band energies, 3 runs (40 atoms, 24 k-points, bands at 49 k-points): 19 to 24 s each on 16 vCPUs (AMD EPYC), summing to 63 s.", "Together these used 75 vCPU-minutes."]}}